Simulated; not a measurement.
{"formula": "Cs2NpBr5Cl", "space_group": "I4mm", "property": "relaxed structure and formation energy", "method": {"name": "r²SCAN+U (U = 1 eV on Np)", "program": "dft", "known_error": "On 18 oxides and halides of Np and Pu in our tests, each left out of the fit of its elements' energies, it missed measured formation enthalpies by 0.04 eV per atom on average, but, partly against estimated enthalpies, it put some halides 0.05 to 0.27 too low."}, "notes": ["A learned potential took the relaxation's first steps, and DFT finished it. No distortion of lower symmetry was looked for, except any that an order of spins or orbitals brings, so the crystal may be unstable against one.", "The values with spin–orbit coupling rest on a further run, with no atom moved and the spins started along c. All the others leave it out.", "The hull is built from a list of measured and predicted phases of these elements, in the same method. Most of those were relaxed by a learned potential and then loosely by DFT, which in a few left the potential's cell as it was.", "The energies of the metals with a U, and of O₂, F₂ and Cl₂, each have a shift that is fitted to measured formation enthalpies.", "In our tests on halides, partly against estimated enthalpies, the method favoured trivalent Np too much, by up to 0.25 eV per atom, which bears on the energy above the hull.", "A label such as Br1 counts that element's sites, in the structure's order.", "The formation energy is relative to bcc Cs, Np's fitted energy, solid Br₂ and Cl₂'s fitted energy.", "Our list of phases has no other structure of this formula, so none was compared.", "The moments on neptunium are the spins alone, without the orbital moment, which opposes the spin and is usually as large or larger. The real moments on neptunium, and their order, may be quite different, or they may vanish.", "Neptunium has no stable isotope, so this crystal is radioactive.", "Its gap is called direct or indirect in the zone of the magnetic cell, which is twice as large as the crystal's primitive cell and folds its bands.", "The formation energy isn't corrected for spin–orbit coupling.", "In our tests on NpO₂ and PuO₂, the gap in r²SCAN+U was 0.9 to 1.4 eV too narrow (against the measured gaps in McCleskey et al., J. Appl. Phys. 113, 013515, 2013).", "With spin–orbit coupling a gap in r²SCAN+U is usually too narrow, so it needn't be nearer the real one than the gap without.", "r²SCAN+U can choose the wrong magnetic order, or give one to a crystal that really has none."], "caution": "Some of these results are doubtful; see the notes after them.", "values": {"formation_energy_eV_per_atom": -1.983, "energy_above_hull_meV_per_atom": 2, "band_gap_eV": 2.29, "gap_is_direct": true, "least_direct_gap_eV": 2.29, "density_g_per_cm3": 4.52, "volume_Å3_per_atom": 38.27, "magnetic_order": "antiferromagnetic", "kind_of_order_is_decided_in_this_method": false, "net_moment_μB_per_formula_unit": 0.0, "band_gap_with_spin_orbit_eV": 2.13, "dimensions_of_bonding": 3, "is_polar": true, "nearest_neighbours_Å": {"Np–Cl": 2.6, "Np–Br": 2.77, "Cs–Br": 3.93}, "neighbours": {"Cs": "10 Br (8 at 3.93 and 2 at 3.94 Å) and 2 Cl at 3.95 Å [CsBr₁₀Cl₂ cuboctahedron]", "Np": "1 Cl at 2.60 Å and 5 Br at 2.77 Å [NpClBr₅ octahedron]", "Br1": "1 Np at 2.77 Å and 4 Cs at 3.94 Å", "Br2": "1 Np at 2.77 Å and 4 Cs at 3.93 Å", "Cl": "1 Np at 2.60 Å and 4 Cs at 3.95 Å"}, "lowest_mixture_of_other_formulas": [{"formula": "Cs2NpBr6", "space_group": "I4/mmm", "share_of_atoms": 0.833, "formation_energy_eV_per_atom": -1.923, "structure_is_from": "the Materials Project"}, {"formula": "Cs2NpCl6", "space_group": "P-3m1", "share_of_atoms": 0.167, "formation_energy_eV_per_atom": -2.292, "structure_is_by_analogy": true}], "energy_above_that_mixture_meV_per_atom": 2}, "structure": {"cell": {"a": 7.887, "c": 11.076}, "sites": [["Cs", "4b", 0, 0.5, 0], ["Np", "2a", 0, 0, 0.2484], ["Br", "2a", 0, 0, 0.4985], ["Br", "8c", 0.2485, 0.2485, 0.2503], ["Cl", "2a", 0, 0, 0.014]], "relaxed_in": "r²SCAN+U (U = 1 eV on Np)", "before_relaxation": {"source": "a calculated one from the Alexandria database", "space_group": "I4mm", "cell": {"a": 8.049, "c": 11.288}, "sites": [["Cs", "4b", 0, 0.5, 0], ["Np", "2a", 0, 0, 0.2487], ["Br", "2a", 0, 0, 0.4947], ["Br", "8c", 0.2442, 0.2442, 0.2503], ["Cl", "2a", 0, 0, 0.0188]]}}, "notes_on_the_results": {"notes": ["The magnetic order is undecided, since the lowest states are too close to rank with confidence. The spins lie 7.9 Å or more apart and hardly couple, so they would be paramagnetic at all but the lowest temperatures.", "The gap depends on the order: in r²SCAN+U and on the same k-points, another state, with a net moment of 3.0 μB per formula unit, has a gap that is 0.14 eV narrower.", "Occupations of the f shells' natural orbitals, out of 1 for each spin, with U = 1 eV on Np: Np, majority 1.00 × 3, 0.16 × 3, 0.00 and minority 0.10 × 3, 0.03 × 3, 0.00. These 5f orbitals are found without spin–orbit coupling, which would mix them, so the real states are combinations of them.", "The electrons with a U may settle in several states, and this is the lowest that a search found in this cell."]}, "run_times": {"relaxation_and_ground_state": ["The learned potential PET-OMat, first guess at the structure, which DFT may not use (9 atoms): 10 s on 4 vCPUs (AMD EPYC).", "r²SCAN+U single point, 10 runs: from 20 s (9 atoms, 16 k-points, spin-polarised, light settings) to 81 s (18 atoms, 8 k-points, spin-polarised, light settings) on 4 vCPUs (Intel Xeon), summing to 8.7 min.", "r²SCAN+U search for the lowest filling of the orbitals, 2 runs (spin-polarised, light settings): 13 s (9 atoms, 2×2×2 k-mesh) and 37 s (18 atoms, 4 k-points) on 4 vCPUs (Intel Xeon).", "r²SCAN+U relaxation (9 atoms, 3×3×3 k-mesh, spin-polarised, 8 steps): 3.1 min on 4 vCPUs (Intel Xeon).", "r²SCAN+U relaxation, 3 runs (spin-polarised, 2 steps): from 49 s (9 atoms, 128 k-points) to 65 s (18 atoms, 64 k-points) on 16 vCPUs, summing to 2.7 min.", "r²SCAN+U single point with band energies, 4 runs (18 atoms, spin-polarised): from 37 s (8 k-points, bands at 10 k-points) to 2.2 min (64 k-points, bands at 51 k-points) on 16 vCPUs (Intel Xeon), summing to 6.2 min.", "r²SCAN+U+SOC single point with band energies, 2 runs (18 atoms, 8 k-points): 2.4 min (bands at 10 k-points) and 36 min (with a search for the band edges over many further k-points) on 16 vCPUs (Intel Xeon).", "Together these used 14 vCPU-hours."]}}